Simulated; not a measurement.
{"formula": "CePtZn", "space_group": "Pnma", "property": "magnetic moments under pressure", "method": {"name": "r²SCAN, from cells of slightly less and more volume with the shape and atoms relaxed, at 0 K", "program": "dft", "known_error": "In our tests of r²SCAN on three strongly magnetic metals, the net moment's fall with pressure was within 12% of the measured one in two of them, but three times too small in YFe₂, and in 29 crystals whose d ln m/d ln V was 1 or more, another meta-GGA found no magnetic order in half, and typically differed by a factor of two in the rest."}, "notes": ["The values leave out spin–orbit coupling.", "The remaining notes are on the crystal's structure and ground state.", "r²SCAN leaves the 4f electron of trivalent Ce at the Fermi level, which can make an insulator a metal. A partly filled 4f shell has several states in r²SCAN, and a calculation can end in one that is up to 0.1 eV per atom above the lowest.", "r²SCAN can give a metal moments that are too large, or that the real one lacks, and can choose the wrong order."], "caution": "Some of these results are doubtful; see the notes after them.", "values": {"log_moment_slope_with_log_volume": 1.96, "hydrostatic_bulk_modulus_GPa": 84.8}, "structure": {"cell": {"a": 7.047, "b": 4.337, "c": 8.084}, "sites": [["Ce", "4c", 0.0327, 0.25, 0.1934], ["Pt", "4c", 0.2642, 0.25, 0.8889], ["Zn", "4c", 0.1477, 0.25, 0.5675]], "relaxed_in": "r²SCAN", "starting_structure": "a calculated one from the Materials Project"}, "ground_state": {"method": "r²SCAN", "program": "dft", "energy_above_hull_meV_per_atom": 0, "magnetic_order": "ferromagnetic", "kind_of_order_is_decided_in_this_method": false}, "notes_on_the_results": {"notes": ["With 2% less and more volume (steps of 0.02 in ln V), and the shape and atoms relaxed, in the same magnetic order, the pressure changes by +1.79 and −1.61 GPa, which is a bulk modulus of 84.8 GPa. Each 1% of volume changes a by 0.62%, b by −0.11% and c by 0.49%.", "The integral of the spin density's size, which is 0.36 μB per atom, changes by −4.35% when squeezed and by +3.49% when stretched, so d ln m/d ln V is 1.96. The net moment changes by −0.047 and +0.037 μB per formula unit.", "Its elastic constants didn't settle whether the structure is mechanically stable, and these results are for it with its symmetry kept.", "The remaining notes are on the crystal's structure and ground state.", "Learned potentials relaxed some other structures of this formula and put them higher, and DFT didn't calculate them, so one may still be lower.", "The magnetic order is undecided, since the lowest states are too close to rank with confidence."]}, "run_times": {"this_property": ["r²SCAN relaxation in a fixed cell, 6 runs (12 atoms, 360 k-points, spin-polarised): from 4.8 min to 16 min (both of those: 3 steps) on 16 vCPUs (AMD EPYC), summing to 46 min.", "r²SCAN relaxation in a fixed cell, with its SCF unconverged (12 atoms, 360 k-points, spin-polarised): 5.3 min on 16 vCPUs (AMD EPYC).", "Together these used 14 vCPU-hours."]}}